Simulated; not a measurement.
{"formula": "Ca2AgAu4Al3", "space_group": "P-4m2", "property": "Mössbauer parameters", "of": {"nucleus": "197Au"}, "method": {"name": "r²SCAN", "program": "dft", "known_error": "Those of linear gold(I) were 11 to 38% too small, and those of square-planar gold(III) up to 1.9 mm/s off, most of all where the measured one is near zero."}, "notes": ["Spin–orbit coupling is left out, which can move the gradients at and beside Au. In our tests it moved some heavy elements' by next to nothing, and Bi's in Bi₂Se₃ by over half.", "The line was fitted to shifts from −1.47 to +2.45 mm/s, so one outside that range may be further off."], "caution": "Some of these results are doubtful; see the notes after them.", "values": {"sites": {"Au1": {"isomer_shift_mm_per_s": null, "quadrupole_splitting_mm_per_s": 0.22}, "Au2": {"isomer_shift_mm_per_s": null, "quadrupole_splitting_mm_per_s": null}, "Au3": {"isomer_shift_mm_per_s": null, "quadrupole_splitting_mm_per_s": 1.22, "Vzz_1e21_V_per_m2": 10.5, "asymmetry": 0.78, "Vzz_axis": "at right angles to c"}}}, "structure": {"cell": {"a": 4.367, "c": 10.82}, "sites": [["Ca", "2g", 0, 0.5, 0.2516], ["Ag", "1a", 0, 0, 0], ["Au", "1c", 0.5, 0.5, 0.5], ["Au", "1d", 0, 0, 0.5], ["Au", "2g", 0, 0.5, 0.8512], ["Al", "1b", 0.5, 0.5, 0], ["Al", "2g", 0, 0.5, 0.6232]], "relaxed_in": "r²SCAN", "starting_structure": "a calculated one from the Alexandria database"}, "ground_state": {"method": "r²SCAN", "program": "dft", "energy_above_hull_meV_per_atom": 53, "magnetic_order": "none"}, "notes_on_the_results": {"notes": ["The parameters are for atoms at rest. Velocities are for the γ ray of 77.3 keV. The splitting has the sign of eQVzz, for the ground level's tabulated quadrupole moment Q of +547 mb (Stone, IAEA, INDC(NDS)-0833, 2021). A site's number counts its element's sites in the structure's order.", "At Au1 the isomer shift comes out as +4.49 mm/s.", "At Au1, a coarser mesh of k-points changes the quadrupole splitting by 0.07 mm/s.", "So its gradient, in 10²¹ V/m², isn't given as a value: Vzz = +2.08 along c and η = 0.", "At Au2 the isomer shift comes out as +4.45 mm/s.", "At Au2 the calculation gives a quadrupole splitting of +0.06 mm/s, from Vzz = +0.60 along c and η = 0 (a coarser mesh of k-points changes it by 0.13 mm/s), with Vzz in 10²¹ V/m². The mesh changes the quadrupole splitting by more than its size, so it isn't given as a value.", "At Au3 the isomer shift comes out as +5.42 mm/s.", "At Au3, a coarser mesh of k-points changes the quadrupole splitting by 0.09 mm/s.", "By Löwdin's projections in the DFT code, Au1's d orbitals hold 9.62 electrons, and dxy + dx²−y² − (dxz + dyz)/2 − dz² is 0.00, with z along the axis of Vzz; Au2's d orbitals hold 9.61 electrons, and dxy + dx²−y² − (dxz + dyz)/2 − dz² is 0.00, with z along the axis of Vzz; Au3's d orbitals hold 9.65 electrons, and dxy + dx²−y² − (dxz + dyz)/2 − dz² is −0.06, with z along the axis of Vzz. These counts move charge from anions to cations, so they compare only between sites with like neighbours, and to about 0.03 electron. A positive imbalance makes Vzz more positive, but uneven p orbitals, which aren't counted, often outweigh it.", "The isomer shift is against a source in Pt, from the density at the nucleus by a straight line that is fitted to the measured shifts of 12 sites. It misses those by nearly a fifth of their range, so the shift isn't given as a value."]}, "run_times": {"this_property": ["r²SCAN single point with electric field gradients (10 atoms, 1,960 k-points): 1.7 min on 4 vCPUs (Intel Xeon).", "r²SCAN single point with electric field gradients on a coarser k-mesh as a check (10 atoms, 968 k-points): 2.8 min on 4 vCPUs (Intel Xeon).", "r²SCAN single point (10 atoms, 432 k-points): 31 s on 4 vCPUs (AMD EPYC).", "Together these used 20 vCPU-minutes."]}}